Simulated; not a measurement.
{"material": "amorphous Si₅₈Al₄₂ oxynitride with 28% N", "nominal_atomic_percent": {"Al": 16.34, "N": 17.11, "O": 43.99, "Si": 22.57}, "how_its_cells_were_made": "The learned potential PET-MAD-S 1.6 cooled 6 melts of about 101 atoms (starting temperature 3700 to 4300 K) at 82 to 95 K/ps, with its pressure corrected to DFT's, to 45% of their starting temperature, and then to 300 K in a few ps. VASP, in r²SCAN+rVV10 without spin, then relaxed each glass's atoms and volume at 0 K. Springs kept the hot anions from pairing. So fast a quench leaves more disorder than a real glass has, and the composition may really crystallise or unmix.", "cell": "Number 1 of 6. One cell's values scatter about the glass's.", "atoms_in_the_cell": {"Al": 17, "N": 17, "O": 44, "Si": 22}, "structure": {"method": "A learned potential's quench, last relaxed in r²SCAN+rVV10 by our DFT code.", "cubic_cell_side_angstrom": 10.585, "positions_angstrom": {"Al": [[0.27, 8.24, 9.73], [9.85, 1.24, 6.77], [6.27, 10.04, 1.02], [1.89, 10.15, 7.96], [7.6, 5.64, 5.78], [7.05, 1.82, 2.11], [5.72, 7.73, 7.09], [3.05, 8.96, 0.34], [8.7, 8.05, 6.47], [7.57, 6.01, 1.14], [1.24, 2.77, 2.44], [5.62, 7.74, 10.31], [9.09, 6.15, 8.75], [7.19, 2.5, 5.39], [1.72, 6.22, 0.97], [2.67, 7.2, 6.49], [1.35, 1.29, 5.31]], "N": [[2.23, 2.55, 6.29], [9.14, 7.98, 8.34], [0.65, 4.68, 5.28], [3.33, 7.11, 0.7], [5.66, 6.96, 8.7], [1.71, 9.44, 9.63], [7.88, 5.81, 10.01], [9.51, 2.19, 8.38], [0.68, 6.45, 9.98], [0.73, 10.58, 6.52], [10.17, 3.31, 2.95], [1.37, 9.17, 4.15], [4.19, 5.62, 3.12], [1.54, 1.5, 8.99], [0.77, 7.63, 6.37], [9.54, 9.02, 0.14], [6.02, 6.87, 1.36]], "O": [[6.16, 5.3, 4.88], [6.54, 1.82, 8.8], [2.47, 3.47, 3.72], [4.79, 9.17, 0.4], [2.09, 4.55, 1.57], [10.23, 3.42, 0.27], [10.06, 10.3, 2.57], [7.12, 7.48, 6.12], [2.09, 1.88, 1.2], [7.96, 0.39, 1.25], [3.77, 8.31, 3.08], [5.54, 9.48, 7.22], [2.48, 6.76, 4.76], [2.41, 5.94, 7.71], [4.5, 7.01, 5.96], [1.83, 9.86, 1.51], [8.44, 3.93, 5.2], [7.73, 5.41, 7.56], [4.25, 3.05, 1.84], [7.81, 3.2, 1.4], [4.29, 10.14, 4.99], [0.01, 0.85, 0.28], [8.99, 5.43, 1.91], [5.85, 4.27, 9.01], [1.26, 7.11, 2.42], [9.2, 6.45, 5.56], [5.64, 1.18, 1.13], [8.04, 1.33, 6.57], [9.38, 9.26, 5.45], [10.41, 5.54, 7.68], [3.4, 0.56, 7.45], [4.02, 2.82, 8.44], [6.02, 9.64, 2.78], [3.67, 4.65, 5.61], [3.8, 0.49, 2.71], [2.98, 8.9, 7.0], [5.97, 3.0, 6.55], [6.99, 8.96, 10.26], [1.37, 1.15, 3.56], [6.92, 1.91, 3.82], [8.29, 10.45, 8.64], [1.23, 3.9, 8.95], [3.44, 0.55, 0.01], [10.31, 2.15, 5.33]], "Si": [[7.99, 1.4, 8.27], [4.58, 9.85, 3.4], [4.62, 5.73, 4.86], [9.5, 10.43, 1.05], [0.18, 2.67, 9.45], [4.46, 6.89, 1.95], [2.25, 3.95, 5.35], [4.19, 9.95, 6.59], [1.05, 10.25, 2.89], [3.95, 1.45, 1.35], [3.4, 4.25, 2.5], [9.28, 3.85, 1.59], [6.66, 5.62, 8.85], [2.14, 7.75, 3.57], [8.41, 9.05, 9.47], [1.71, 0.6, 10.57], [0.39, 9.1, 5.59], [9.96, 3.61, 4.61], [5.59, 2.98, 8.11], [0.1, 6.09, 6.09], [1.21, 5.5, 8.68], [2.73, 2.1, 7.85]]}}, "density": {"method": "The volume that VASP's r²SCAN+rVV10 gave after the learned potential's quench.", "known_error": "It was 4% from the measured density (root mean square) in 45 oxide glasses and dense films.", "g_per_cm3": 2.83}, "thermal_conductivity": {"method": "Calculated by the harmonic theory of Allen and Feldman, in r²SCAN+rVV10 without spin, by our plane-wave PAW DFT code. That relaxed the cell's atoms again at its volume, to 0.003 eV/Å, and found its force constants by perturbation theory, at 500 eV and Γ. They were interpolated to 4×4×4 wavevectors, with the long-ranged forces of the Born charges. A mode's diffusivity sums its couplings to the others by the heat flux, and we gave that sum's delta function a Gaussian's standard deviation of 1.6 meV, which is four spacings of the lower half of the modes. The modes have Bose–Einstein statistics, and the structure is frozen at every temperature. Anharmonicity, the long free paths of sound waves, any electrons' heat and a film's interfaces are left out.", "known_error": "It usually reads low, and it failed its check on films. For about 55 bulk oxide glasses at room temperature, it gave a median 0.8 of the measured value, and 0.65 to 1.1 for eight in ten. About a quarter of those were measured as diffusivities, which we multiplied by our own heat capacities. For 19 oxide and nitride films the median was 0.8 too, but that range was 0.5 to 1.6, and it predicted the changes between one laboratory's films no better than assuming none. In–Zn and In–Ga–Zn oxides read 0.45 to 0.75, and no oxide of Hf or Zr could be checked. Other temperatures are nearly unchecked, and the cold values can be much lower still, as Si₃N₄'s was at 100 K.", "at_300_k_w_per_m_k": 1.17, "along_x_y_and_z_at_300_k_w_per_m_k": [1.23, 1.19, 1.1], "by_temperature_w_per_m_k": {"100 K": 0.469, "150 K": 0.724, "200 K": 0.918, "250 K": 1.06, "300 K": 1.17, "400 K": 1.32, "500 K": 1.41, "600 K": 1.47}}, "dielectric_response": {"method": "Perturbation theory in r²SCAN+rVV10 by our DFT code, on a shifted 2×2×2 mesh, with the ions' part from the harmonic modes at Γ. One soft mode can dominate that part in a cell.", "known_error": "These weren't themselves checked against measurements. In 356 oxide cells both constants were a median 2% above those of a method in VASP, whose static constant erred by about 25% against measured oxides. That one was 1.6 to 1.8 times too high for five of nine films with much La or Zr, and only 0.4 to 0.6 of the four highest measured constants, those of Nb₂O₅, SrTa₂O₆, LaLuO₃ and a bismuth borate.", "electronic_dielectric_constant": 2.94, "static_dielectric_constant": 8.07, "mean_born_charges_e": {"Al": 2.7, "N": -2.17, "O": -1.84, "Si": 3.26}}, "run_times": ["r²SCAN+rVV10 relaxation, perturbation theory with a field and Allen–Feldman sums in our DFT code (100 atoms): 405 s on 16 vCPUs (AMD EPYC)."]}